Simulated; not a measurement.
{"formula": "NaBa4U3O12", "space_group": "Im-3m", "property": "effective masses", "method": {"name": "r²SCAN+U without spin–orbit coupling or phonons, as the bare bands' conductivity masses, averaged over each edge's carriers at 300 K", "program": "The DFT code and BoltzTraP2 26.3.1"}, "notes": ["The distance to the next band is the least at one k-point, among the states within 0.1 eV of the edge.", "The moments are held in their order, which a real crystal may have lost at 300 K. Another order, even of nearly the same energy, can halve or double a heavy mass.", "Values are capped at 50 mₑ. A heavier mass is only rough, and the interpolation's noise can make it far too light.", "The calculated cell is nearly 8 copies of a smaller one. That folds the bands, so the next band can be the same one, brought from another wavevector.", "These masses can depend strongly on the U, and with the same U two codes differed by a quarter in one of our tests. Real carriers in such a crystal may hop as small polarons, which are left out.", "In reality an actinide's 5f bands are much changed by spin–orbit coupling and by correlation, which are left out, so the figures for any edge that is made of them are only a rough guide.", "The remaining notes are on the crystal's structure and ground state.", "The ground state's moments on uranium are the spins alone, without the orbital moments that spin–orbit coupling brings. The real moments on uranium, and their order, may be quite different, or they may vanish.", "In our tests on UO₂, CeO₂ and CeF₃, the gap in r²SCAN+U was about 1 to 3 eV too narrow (against the measured gaps in Chen and Kaltsoyannis, J. Phys. Chem. C 126, 11426, 2022; Lukens et al., Chemical Science, 2023; and Itoh et al., Journal of Luminescence, 2009).", "With spin–orbit coupling a gap in r²SCAN+U is usually too narrow, so it needn't be nearer the real one than the gap without.", "r²SCAN+U can choose the wrong magnetic order, or give one to a crystal that really has none."], "caution": "Some of these results are doubtful; see the notes after them.", "values": {"electron_mass_mₑ": 6.6, "electron_density_of_states_mass_mₑ": 11, "effective_density_of_conduction_states_at_300_K_per_cm3": 8.6e+20, "distance_to_the_next_conduction_band_of_its_spin_eV": 0.0, "hole_mass_mₑ": "over 50", "hole_density_of_states_mass_mₑ": 45, "effective_density_of_valence_states_at_300_K_per_cm3": 7.7e+21, "distance_to_the_next_valence_band_of_its_spin_eV": 0.0}, "structure": {"cell": {"a": 8.776}, "sites": [["Na", "2a", 0, 0, 0], ["Ba", "8c", 0.25, 0.25, 0.25], ["U", "6b", 0, 0.5, 0.5], ["O", "12d", 0.25, 0, 0.5], ["O", "12e", 0.2697, 0, 0]], "relaxed_in": "r²SCAN+U (U = 1 eV on uranium)", "starting_structure": "a calculated one from the Alexandria database"}, "ground_state": {"method": "r²SCAN+U", "program": "dft", "energy_above_hull_meV_per_atom": 0, "magnetic_order": "antiferromagnetic"}, "notes_on_the_results": {"notes": ["Three bands of one spin meet at the conduction bottom, to within 5 meV.", "Holes: 1800 mₑ in all directions. Their density-of-states mass, with all bands and valleys, is 45.4 mₑ. Three bands of one spin meet at the edge, to within 5 meV.", "The remaining notes are on the crystal's structure and ground state.", "The ground state's band edges weren't searched for again with spin–orbit coupling, so its gap with that may be too wide."], "on_the_method": {"known_error": "We have no test on magnets or on bands as narrow as its electrons' and holes', whose masses depend strongly on the functional and the U, and whose real carriers often hop as small polarons."}}, "run_times": {"this_property": ["r²SCAN+U single point with band energies, 6 runs (40 atoms, 54 k-points, spin-polarised): from 95 s (bands at 10 k-points) to 7.7 min (bands at 160 k-points) on 16 vCPUs (Intel Xeon), summing to 31 min.", "BoltzTraP2, band interpolation and Boltzmann transport (40 atoms, 30 bands, 40 irreducible k-points): 5 s on 4 vCPUs (AMD EPYC).", "Together these used 8.4 vCPU-hours."]}}